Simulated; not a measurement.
{"formula": "Ba2ZnTe2F2", "space_group": "P-4m2", "property": "electronic permittivity and Born charges", "method": {"name": "HSE06 perturbation theory, with the ions held, on the structure from r²SCAN+rVV10", "program": "dft", "known_error": "In our tests of HSE06 on 19 crystals without moments, the electronic permittivity was typically 2% from the measured one, and at worst 35% too low."}, "notes": ["The indices and the reflectance, at normal incidence, hold well below the gap and above the vibrations, and the polarisability is by Clausius and Mossotti's relation. A single permittivity is a mean over directions, and the single index and the reflectance follow from the mean electronic permittivity. The principal indices are listed lowest first, and the birefringence is their spread.", "Tensors have x along a and y in the plane of a and b, and a Born tensor is that of the atom at its site's listed position, with a row for each direction of the field. An element's sites are numbered in the structure's order.", "The structure's stability wasn't tested in HSE06.", "The values leave out spin–orbit coupling.", "The remaining notes are on the crystal's structure and ground state.", "The gap in r²SCAN+rVV10 is typically 20 to 30% too narrow, by our tests.", "With spin–orbit coupling a gap in r²SCAN+rVV10 is usually too narrow, so it needn't be nearer the real one than the gap without."], "caution": "Some of these results are doubtful; see the notes after them.", "structure": {"cell": {"a": 4.426, "c": 9.392}, "sites": [["Ba", "2g", 0, 0.5, 0.3457], ["Zn", "1a", 0, 0, 0], ["Te", "2g", 0, 0.5, 0.8381], ["F", "1c", 0.5, 0.5, 0.5], ["F", "1d", 0, 0, 0.5]], "relaxed_in": "r²SCAN+rVV10", "starting_structure": "a calculated one from the Open Quantum Materials Database"}, "values": {"electronic_permittivity": 5.06, "refractive_index": 2.25, "principal_refractive_indices": [2.058, 2.339, 2.339], "birefringence": 0.282, "reflectance_below_the_gap": 0.148, "electronic_polarisability_Å3_per_formula_unit": 25.3, "electronic_permittivity_tensor": [[5.47, 0, 0], [0, 5.47, 0], [0, 0, 4.23]], "born_charges_e": [{"site": "Ba", "mean": 2.93, "tensor": [[2.82, 0, 0], [0, 2.68, 0], [0, 0, 3.28]]}, {"site": "Zn", "mean": 1.95, "tensor": [[2.35, 0, 0], [0, 2.35, 0], [0, 0, 1.15]]}, {"site": "Te", "mean": -2.13, "tensor": [[-1.54, 0, 0], [0, -3.34, 0], [0, 0, -1.52]]}, {"site": "F1", "mean": -1.76, "tensor": [[-1.48, 0, 0], [0, -1.48, 0], [0, 0, -2.32]]}, {"site": "F2", "mean": -1.78, "tensor": [[-1.49, 0, 0], [0, -1.49, 0], [0, 0, -2.35]]}]}, "ground_state": {"method": "r²SCAN+rVV10", "program": "dft", "energy_above_hull_meV_per_atom": 2, "magnetic_order": "none"}, "notes_on_the_results": {"notes": ["Those differ slightly, which adds to the error of any difference between the runs, and can by itself fail a check.", "The field's k-mesh was a little too coarse. So HSE06's response is corrected by two thirds of the change that r²SCAN shows from that mesh to a converged one, since HSE06's electronic permittivity changed by about that share in our tests. Uncorrected, the mean electronic permittivity is 4.96."]}, "run_times": {"this_property": ["HSE06 single point (7 atoms, 32 k-points): 11 s on 16 vCPUs (Intel Xeon).", "HSE06 DFPT permittivity and Born charges with their ground state (7 atoms, 32 k-points): 2.4 min on 16 vCPUs (AMD EPYC).", "r²SCAN DFPT permittivity and Born charges with their ground state (7 atoms, 32 k-points): 32 s on 4 vCPUs (AMD EPYC).", "r²SCAN DFPT permittivity and Born charges with their ground state (7 atoms, 72 k-points, 200-point k-mesh for the density and further k-points of its own for the field's response): 47 s on 4 vCPUs (AMD EPYC).", "Together these used 47 vCPU-minutes."]}}